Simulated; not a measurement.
{"formula": "C3H5N4NaO6", "space_group": "P2_1/c", "property": "refractive index and optical absorption", "method": {"name": "r²SCAN+rVV10 by independent particles, moved to HSE06's gap, without excitons, local fields, phonons or spin–orbit coupling", "program": "dft", "known_error": "In our tests on 54 crystals with direct gaps over 1.2 eV, it missed the refractive index measured below the gap by 3% on average, while Abbe numbers were about a quarter too high, and absorption near the edge was often only half the measured."}, "notes": ["Local fields would lower the index and the absorption most for light polarised perpendicular to its layers. In our tests on four layered semiconductors, that index less the one within the layers was 0.2 to 0.6 too high, so a large birefringence may be half the real one, and a small one many times too small or of the wrong sign.", "The nitrate ion also absorbs light near 4.1 eV, by an excitation within the ion, which a band gap leaves out (in water at 303 nm: Holliman et al., 2017, Sci. Rep. 7, 11105).", "The remaining notes are on the crystal's structure and ground state.", "The gap in r²SCAN+rVV10 is typically 20 to 30% too narrow, by our tests."], "structure": {"cell": {"a": 3.484, "b": 24.56, "c": 8.661, "beta": 94.59}, "sites": [["Na", "4e", 0.0049, 0.1985, 0.3069], ["C", "4e", -0.0038, 0.1199, 0.7462], ["C", "4e", 0.0607, 0.0317, 0.7925], ["C", "4e", 0.217, 0.0591, 0.9189], ["O", "4e", 0.1219, 0.7389, 0.932], ["O", "4e", 0.1433, 0.1016, 0.2472], ["O", "4e", 0.4648, 0.6883, 0.4103], ["O", "4e", 0.4962, 0.7328, 0.6281], ["O", "4e", 0.4823, 0.0514, 0.4134], ["O", "4e", 0.4975, 0.1397, 0.4345], ["N", "4e", 0.0747, 0.5704, 0.8125], ["N", "4e", 0.1729, 0.1136, 0.8873], ["N", "4e", 0.3617, 0.728, 0.4904], ["N", "4e", 0.3744, 0.0974, 0.3642], ["H", "4e", 0.0318, 0.5111, 0.2675], ["H", "4e", 0.0776, 0.658, 0.8104], ["H", "4e", 0.2253, 0.5627, 0.9187], ["H", "4e", 0.2768, 0.1444, 0.9607], ["H", "4e", 0.35, 0.0454, 0.0282]], "relaxed_in": "r²SCAN+rVV10", "starting_structure": "a measured one from the Crystallography Open Database"}, "values": {"refractive_index_at_long_wavelengths": 1.66, "electronic_permittivity": 2.75, "refractive_index_at_589_nm": 1.69, "refractive_index_at_589_nm_by_polarisation": {"at 29° from a": 1.46, "along b": 1.76, "at 33° from c": 1.81}, "birefringence_at_long_wavelengths": 0.324, "birefringence_at_589_nm": 0.348, "abbe_number": 35, "onset_of_direct_absorption_at_1_per_μm_eV": 4.93, "onset_above_band_gap_eV": 0.3, "onset_of_direct_absorption_at_10_per_μm_eV": 5.94, "direct_absorption_at_589_nm_per_μm": 0, "efficiency_of_an_ideal_solar_cell_0.5_μm_thick_by_direct_absorption_percent": 0.0}, "ground_state": {"method": "r²SCAN+rVV10", "program": "dft", "energy_above_hull_meV_per_atom": 520, "magnetic_order": "none"}, "notes_on_the_results": {"notes": ["Every transition is moved up by 0.97 eV, which makes the least direct gap 4.69 eV, as in HSE06. The band gap in HSE06 is 4.64 eV, and without phonons nothing is absorbed between the two.", "The transition across r²SCAN+rVV10's least direct gap, at Γ, is forbidden or nearly so: its Kane energy 2|p|²/m is under 0.01 eV. The first transition at that point whose mean Kane energy is 1 eV or more lies 1.24 eV higher.", "Some polarisation reaches 1 per μm at 4.91 eV, and at 5.95 eV all of them do, a spread of 1.04 eV. The first polarisation lies along b and the last at 38° from a, 90° apart. In between, the strongest absorption falls back to 0.97 per μm, at 5.17 eV.", "Up to 12 eV, the mean ε₂, smoothed by 0.1 eV, has peaks of 7.4 at 6.6 eV, 2.0 at 8.4 eV and 1.2 at 9.4 eV.", "The onsets share the error of HSE06's gap. In our tests on crystals other than halides to which it gave 4 to 6 eV, HSE06 missed 14 measured band gaps by 0.4 eV on average, nearly always too narrow, and 28 edges of absorption by as much, either way.", "The remaining notes are on the crystal's structure and ground state.", "Its volume ends 6% smaller than in the measured structure from which it began. The calculation leaves out thermal and zero-point expansion."]}, "run_times": {"this_property": ["HSE06 single point with band energies (76 atoms, 12 k-points, bands at 7 k-points): 46 s on 32 vCPUs (AMD EPYC).", "r²SCAN+rVV10 single point with independent-particle optics (76 atoms, 24 k-points, 12-point k-mesh for the optics, 345 bands, k·p interpolation between the k-points): 67 s on 16 vCPUs (AMD EPYC).", "r²SCAN+rVV10 single point with independent-particle optics (76 atoms, 24 k-points, 1 k-point for the optics, 114 empty bands): 44 s on 16 vCPUs (AMD EPYC).", "Together these used 54 vCPU-minutes."]}}